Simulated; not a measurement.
{"formula": "Ag4Zn", "space_group": "I4/m", "property": "electric field gradients and quadrupole couplings", "method": {"name": "r²SCAN", "program": "dft", "known_error": "In our tests on 74 crystals, 83 quadrupole couplings of various elements lay typically 10% from the measured ones, and within 25% four times in five, though small ones can be far off."}, "notes": ["The gradients are for atoms at rest. Vzz is the tensor's principal value of largest size. A coupling is the size of eQVzz/h, for the isotope's tabulated quadrupole moment Q (Stone, IAEA, INDC(NDS)-0833, 2021)."], "caution": "Some of these results are doubtful; see the notes after them.", "structure": {"cell": {"a": 6.382, "c": 4.087}, "sites": [["Ag", "8h", 0.202, 0.3964, 0], ["Zn", "2a", 0, 0, 0]], "relaxed_in": "r²SCAN", "starting_structure": "a calculated one from the Alexandria database"}, "values": {"sites": {"Ag": {"Vzz_1e21_V_per_m2": 1.08, "asymmetry": 0.82}, "Zn": {"Vzz_1e21_V_per_m2": 0.28, "asymmetry": 0.0, "Vzz_axis": "along c", "isotope": "67Zn", "quadrupole_coupling_size_MHz": 0.823, "highest_NQR_line_MHz": 0.247}}}, "ground_state": {"method": "r²SCAN", "program": "dft", "energy_above_hull_meV_per_atom": 16, "magnetic_order": "none"}, "notes_on_the_results": {"notes": ["At Zn, a coarser mesh of k-points changes the gradient by 13%.", "At Ag, a coarser mesh of k-points may change the gradient by up to a quarter, or by 0.04 × 10²¹ V/m² where it is small.", "Where the asymmetry is near 1, Vzz's sign and axis say little."]}, "run_times": {"this_property": ["r²SCAN single point with electric field gradients (5 atoms, 4,860 k-points): 14 s on 16 vCPUs (AMD EPYC).", "r²SCAN single point with electric field gradients (5 atoms, 2,592 k-points): 26 s on 4 vCPUs (AMD EPYC).", "Together these used 5.5 vCPU-minutes."]}}